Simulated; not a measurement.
{"formula": "IrSbAs", "space_group": "P2_1/c", "property": "doping limits", "method": {"name": "r²SCAN supercells of the charged native defects, at one k-point, corrected for their size, and set against HSE06's band edges", "program": "VASP 6.6.1, with our DFT code for the band edges and the permittivity, and pydefect 0.10.1 for the correction", "known_error": "Where two crystals' limits differed by 0.75 eV or more, the one with the lower value had reached the higher measured carrier density in 26 of 26 p-type pairs, mostly against three oxides, and 36 of 47 n-type ones, and in wide gaps the limits can be too hopeful by 0.7 eV or more."}, "notes": ["The limits are from vacancies of Ir, Sb and As; interstitial Ir, Sb and As; the antisites Ir on Sb, Ir on As, Sb on Ir, Sb on As, As on Ir and As on Sb. Net charges are in brackets, with any spin. The elements' usual charges are no guide here, so each is taken with its electrons paired at growing charges of both signs, up to one that is too great for it, and beyond 4 only as far as its ions' full charges lead. Unpaired electrons are tried where one of those states has a level for them. A listed state needn't be the defect's stable one anywhere in the gap, and at a high charge may include carriers that the host traps beside it. A defect that rebuilds its bonds in a way that wasn't calculated may cost less, which would make a limit too hopeful. The supercell has 48 atoms, and its images lie 9.5 Å apart. There, at one mean-value k-point, away from Γ, VASP relaxed 183 defect structures with PBEsol, and then, with r²SCAN, each defect's best at each charge that it held. A relaxation stops, often at its first step in the second functional, once it is predicted to gain under 4 meV more in the first or 8 meV in the second, and that gain is counted. One that runs out of steps may have up to 50 meV left. The size correction (after Kumagai and Oba) uses a static permittivity of 26 to 28 by axis.", "A limit is the Fermi level at which the first of these native defects costs nothing, and says nothing of whether a dopant dissolves or is shallow."], "caution": "The crystal's structure or ground state is in some doubt; see the notes after the results.", "structure": {"cell": {"a": 6.383, "b": 6.344, "c": 6.442, "beta": 113.64}, "sites": [["Ir", "4e", 0.2153, 0.008, 0.204], ["Sb", "4e", 0.3459, 0.6276, 0.1301], ["As", "4e", 0.1524, 0.136, 0.8226]], "relaxed_in": "r²SCAN", "starting_structure": "a calculated one from the Alexandria database"}, "values": {"host_band_gap_eV": 1.27, "p_type_limit_above_valence_band_eV": -0.77, "n_type_limit_below_conduction_band_eV": -0.29, "growth_for_these_limits": "the best for each doping"}, "ground_state": {"method": "r²SCAN", "program": "our DFT code", "energy_above_hull_meV_per_atom": 0, "magnetic_order": "none"}, "notes_on_the_results": {"notes": ["Aligned by the mean electrostatic potential, HSE06's valence-band top lies 0.18 eV below r²SCAN's, and its conduction-band bottom 0.14 eV above r²SCAN's, whose gap is 0.95 eV with the supercell's settings. These values leave out spin–orbit coupling, which narrows the ground state's gap by 0.05 eV. The chemical potentials are bounded by the crystal's competing phases, calculated in our DFT code with r²SCAN at 0 K. Any lower form of its own formula is ignored.", "p-type limit: −0.77 eV, counted from the valence-band top into the gap, and so inside the band. Only with the Fermi level there would interstitial Ir (3+) and Sb on Ir (5+, spin 1/2) cost nothing. This is in the growth that favours p-type doping most, with chemical potentials, counted from the elements at 0 K, of −0.62 eV for Ir, −0.43 eV for Sb and −0.52 eV for As, in equilibrium with solid IrAs₂ from the Materials Project.", "In that growth, with the Fermi level at the valence-band top, the formation energies, in the order in which the donors would pin it, are 2.31 eV for interstitial Ir (3+), 3.85 eV for Sb on Ir (5+, spin 1/2), 3.45 eV for Sb on Ir (4+), 3.62 eV for As on Ir (4+), 4.64 eV for interstitial Sb (5+), 3.94 eV for interstitial As (4+, spin 1/2), 2.10 eV for interstitial Ir (2+, spin 1/2), 4.48 eV for interstitial Sb (4+, spin 1/2), 3.40 eV for Sb on Ir (3+, spin 1/2), 3.40 eV for As on Ir (3+, spin 1/2), 3.70 eV for Ir on As (3+, spin 1/2), 3.90 eV for interstitial As (3+), 4.47 eV for interstitial Sb (3+), 3.22 eV for Ir on Sb (2+, spin 1), 3.23 eV for Ir on As (2+), 3.26 eV for As on Ir (2+), 3.47 eV for Sb on Ir (2+), 2.07 eV for interstitial Ir (+), 4.21 eV for interstitial As (2+, spin 1/2), 4.75 eV for interstitial Sb (2+, spin 1/2), 2.98 eV for Ir on Sb (+, spin 1/2), 3.16 eV for the As vacancy (+), 3.18 eV for Ir on As (+, spin 1/2), 3.30 eV for As on Ir (+, spin 1/2), 3.30 eV for the Sb vacancy (+), 3.34 eV for the Ir vacancy (+), 3.64 eV for Sb on Ir (+, spin 1/2), 4.64 eV for interstitial As (+) and 5.16 eV for interstitial Sb (+). Where a defect costs more at a greater charge, by these energies it never takes that charge with the Fermi level in the gap. Interstitial Ir (3+) has 2 As at 2.39 to 2.42 Å, 4 Sb at 2.57 to 2.79 Å and 2 Ir at 2.71 Å.", "n-type limit: −0.29 eV, counted from the conduction-band bottom into the gap, and so inside the band. Only with the Fermi level there would Sb on As (2−) cost nothing. By HSE06's edges that is too near the edge to tell whether n-type doping is hindered. This is in the growth that favours n-type doping most, with chemical potentials, counted from the elements at 0 K, of −1.04 eV for Ir, −0.22 eV for Sb and −0.31 eV for As, in equilibrium with solid IrAs₂ from the Materials Project and solid IrAs₃ from the Materials Project.", "In that growth, with the Fermi level at the conduction-band bottom, the formation energies, in the order in which the acceptors would pin it, are 0.58 eV for Sb on As (2−), 1.35 eV for Sb on As (4−), 2.13 eV for the Ir vacancy (4−, spin 1/2), 3.19 eV for the Sb vacancy (5−), 1.99 eV for the Ir vacancy (3−), 2.69 eV for the Sb vacancy (4−, spin 1/2), 2.51 eV for the Sb vacancy (3−), 3.85 eV for Ir on Sb (4−), 3.91 eV for Ir on As (4−), 2.08 eV for the Ir vacancy (2−, spin 1/2), 3.48 eV for Ir on Sb (3−, spin 1/2), 2.51 eV for the Sb vacancy (2−, spin 1/2), 3.99 eV for interstitial Ir (3−), 2.71 eV for As on Ir (2−), 3.09 eV for Ir on As (2−), 3.25 eV for Ir on Sb (2−), 5.14 eV for interstitial As (3−), 3.61 eV for Sb on Ir (2−), 3.85 eV for interstitial Ir (2−, spin 1/2), 2.27 eV for the As vacancy (−), 2.39 eV for the Ir vacancy (−), 2.70 eV for As on Ir (−, spin 1/2), 2.97 eV for the Sb vacancy (−, spin 1), 3.25 eV for Ir on Sb (−, spin 1/2), 3.50 eV for Ir on As (−, spin 1/2), 3.72 eV for interstitial Ir (−), 5.15 eV for interstitial As (−) and 5.61 eV for interstitial Sb (−). Where a defect costs more at a greater charge, by these energies it never takes that charge with the Fermi level in the gap. Sb on As (2−) has 3 Ir at 2.59 Å and 1 Sb at 2.77 Å, where As had 3 Ir at 2.46 Å and 1 Sb at 2.66 Å.", "The Ir vacancy (3+), the Ir vacancy (2+), the Sb vacancy (3+), the Sb vacancy (2+), the As vacancy (3+), the As vacancy (2+), Ir on Sb (4+), Ir on Sb (3+), Ir on As (4+), Sb on As (2+), Sb on As (+), As on Sb (2+) and As on Sb (+) are left out, since each doesn't hold that charge here, and takes electrons from the valence band or from distant atoms. The As vacancy (3−), the As vacancy (2−), interstitial Sb (3−), interstitial Sb (2−), interstitial As (2−), Ir on As (3−), Sb on Ir (4−), Sb on Ir (−), Sb on Ir (3−), Sb on As (−), Sb on As (3−), As on Ir (4−), As on Ir (3−), As on Sb (2−) and As on Sb (−) are left out, since each doesn't hold that charge here, and gives electrons to the conduction band or to distant atoms. Whether a defect holds a charge was tested only in PBEsol or r²SCAN, so a state that is left out might be held with the Fermi level between r²SCAN's band edge and HSE06's. Both limits lie beyond r²SCAN's own band edges, so such a state could pin the Fermi level sooner. A hole or an electron in a wide orbital that is made of a band's own states is taken to move with that band's edge from r²SCAN to HSE06. The formation energies above include that change, which is 0.36 eV for the Ir vacancy (+), 0.36 eV for the Sb vacancy (+), 0.36 eV for the As vacancy (+), 0.36 eV for interstitial Ir (3+), 0.18 eV for interstitial Ir (2+, spin 1/2), 0.36 eV for interstitial Sb (5+), 0.18 eV for interstitial Sb (4+, spin 1/2), 0.18 eV for interstitial As (4+, spin 1/2), 0.36 eV for Ir on Sb (2+, spin 1), 0.18 eV for Ir on Sb (+, spin 1/2), 0.36 eV for Ir on As (3+, spin 1/2), 0.36 eV for Sb on Ir (2+), 0.36 eV for Sb on Ir (4+), 0.36 eV for Sb on Ir (3+, spin 1/2), 0.18 eV for Sb on Ir (+, spin 1/2), 0.54 eV for Sb on Ir (5+, spin 1/2), 0.36 eV for As on Ir (2+), 0.72 eV for As on Ir (4+), 0.54 eV for As on Ir (3+, spin 1/2), 0.18 eV for As on Ir (+, spin 1/2), 0.28 eV for the Ir vacancy (3−), 0.14 eV for the Ir vacancy (2−, spin 1/2), 0.43 eV for the Ir vacancy (4−, spin 1/2), 0.28 eV for the Sb vacancy (3−), 0.57 eV for the Sb vacancy (5−), 0.43 eV for the Sb vacancy (4−, spin 1/2), 0.28 eV for interstitial Ir (−), 0.57 eV for interstitial Ir (3−), 0.43 eV for interstitial Ir (2−, spin 1/2), 0.28 eV for interstitial Sb (−), 0.28 eV for interstitial As (−), 0.28 eV for interstitial As (3−), 0.28 eV for Ir on Sb (2−), 0.57 eV for Ir on Sb (4−), 0.14 eV for Ir on Sb (−, spin 1/2), 0.43 eV for Ir on Sb (3−, spin 1/2), 0.28 eV for Ir on As (4−), 0.28 eV for Sb on Ir (2−), 0.28 eV for Sb on As (2−), 0.57 eV for Sb on As (4−), 0.28 eV for As on Ir (2−) and 0.14 eV for As on Ir (−, spin 1/2). Far inside a band, a charge state that wasn't calculated can form first. So may one that the defect doesn't hold at the band's edge. Such a limit can therefore be too hopeful, by up to about 1 eV.", "The remaining notes are on the crystal's structure and ground state.", "Without spin–orbit coupling, a narrow gap in r²SCAN of a compound of Sb, Te, Hg or Tl can be too wide as well as too narrow."]}, "run_times": {"this_property": ["Our DFT code, r²SCAN single point (12 atoms, 40 k-points): 13 s on 4 vCPUs (AMD EPYC).", "Our DFT code, HSE06 single point with band energies (12 atoms, 72 k-points, bands at 5 k-points): 4.0 min on 16 vCPUs (AMD EPYC).", "Our DFT code, r²SCAN single point with band energies (12 atoms, 80 k-points, bands at 4 k-points): 13 s on 4 vCPUs (AMD EPYC).", "Our DFT code, r²SCAN DFPT Γ-point phonons, permittivity and Born charges with their ground state (12 atoms, 96 k-points, 490-point k-mesh for the density and further k-points of its own for the field's response): 3.8 min on 16 vCPUs (AMD EPYC).", "pydefect, finite-size charge corrections, 260 runs: 1 to 4 s each on 4 vCPUs, summing to 9.5 min.", "Its runs, timed or not, include those on the perfect crystal, and any on an element, but not those behind its hull of competing phases."]}}